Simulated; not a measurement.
{"formula": "Tl2Ti(IO3)6", "space_group": "R-3", "property": "dielectric response", "method": {"name": "r²SCAN perturbation theory, at 0 K", "program": "dft", "known_error": "In our tests against measurements, in r²SCAN, electronic permittivities under 5, in transition metals' compounds, were typically 10% off (4 crystals), and static ones from 20 to 40 were 16% off (20, mostly measured at room temperature)."}, "notes": ["The indices and the reflectance, at normal incidence, hold well below the gap and above the vibrations, and the polarisability is by Clausius and Mossotti's relation. A single permittivity is a mean over directions, and the single index and the reflectance follow from the mean electronic permittivity. The principal indices are listed lowest first, and the birefringence is their spread.", "Tensors have x along a and y in the plane of a and b, and a Born tensor is that of the atom at its site's listed position, with a row for each direction of the field. An element's sites are numbered in the structure's order.", "The listed frequencies are harmonic, at Γ and transverse, with each degenerate set given once. Stability away from Γ wasn't calculated.", "The values leave out spin–orbit coupling.", "The remaining notes are on the crystal's structure and ground state.", "The gap in r²SCAN is typically 20 to 30% too narrow, by our tests."], "values": {"static_permittivity": 20.9, "electronic_permittivity": 4.52, "ionic_permittivity": 16.4, "refractive_index": 2.13, "principal_refractive_indices": [2.102, 2.137, 2.137], "birefringence": 0.035, "reflectance_below_the_gap": 0.13, "electronic_polarisability_Å3_per_formula_unit": 56.0, "static_permittivity_tensor": [[20.5, 0, 0], [0, 20.5, 0], [0, 0, 21.7]], "electronic_permittivity_tensor": [[4.57, 0, 0], [0, 4.57, 0], [0, 0, 4.42]], "born_charges_e": [{"site": "Tl", "mean": 1.89, "tensor": [[1.97, -0.03, 0], [0.03, 1.97, 0], [0, 0, 1.72]]}, {"site": "Ti", "mean": 7.04, "tensor": [[7.5, -0.6, 0], [0.6, 7.5, 0], [0, 0, 6.11]]}, {"site": "I", "mean": 4.47, "tensor": [[4.39, 1.57, -0.03], [1.15, 4.52, 0.22], [-0.03, -0.93, 4.51]]}, {"site": "O1", "mean": -1.81, "tensor": [[-1.42, -0.02, -0.44], [-0.29, -1.34, -0.63], [-0.68, 0.29, -2.66]]}, {"site": "O2", "mean": -2.54, "tensor": [[-1.3, 0.63, 0.28], [1.49, -4.5, -1.28], [0.42, -1.0, -1.83]]}, {"site": "O3", "mean": -1.92, "tensor": [[-2.23, 0.98, 0.79], [0.59, -1.92, -0.36], [0.95, -0.59, -1.61]]}], "infrared_active_frequencies_cm-1": [39, 48, 82, 85, 104, 107, 117, 136, 154, 185, 202, 227, 278, 290, 306, 318, 368, 375, 425, 437, 619, 650, 725, 749, 787, 804], "permittivity_that_each_adds": [2.64, 2.64, 1.81, 1.54, 0.01, 0.21, 0.09, 0.2, 2.5, 0.03, 0.03, 0.36, 0.08, 1.7, 0.17, 0.13, 0.08, 0.2, 0.27, 0.18, 1.06, 0.04, 0.32, 0.04, 0.03, 0.0], "other_optical_frequencies_cm-1": [38, 47, 50, 74, 95, 97, 120, 133, 148, 162, 179, 215, 242, 247, 306, 336, 346, 351, 409, 420, 641, 724, 751, 760, 816, 842], "highest_polar_longitudinal_frequency_cm-1": 822}, "structure": {"cell": {"a": 11.468, "c": 11.441}, "sites": [["Tl", "6c", 0, 0, 0.3317], ["Ti", "3a", 0, 0, 0], ["I", "18f", 0.019, 0.4035, 0.7765], ["O", "18f", 0.0449, 0.5728, 0.361], ["O", "18f", 0.0571, 0.1542, 0.104], ["O", "18f", 0.0626, 0.5402, 0.1221]], "relaxed_in": "r²SCAN", "starting_structure": "a measured one from the Crystallography Open Database"}, "ground_state": {"method": "r²SCAN", "program": "dft", "energy_above_hull_meV_per_atom": 0, "magnetic_order": "none"}, "notes_on_the_results": {"notes": ["Of the 16.4 that the ions add to the mean permittivity, 2.64 comes from the vibration at 48 cm⁻¹ (kinetic energy 67% Tl and 22% I), 2.64 from that at 39 cm⁻¹ (70% Tl, 19% I and 11% O) and 2.50 from that at 154 cm⁻¹ (67% O and 28% I). The polar vibrations' mean frequency, weighted by what each adds and taken over inverse squares, is 67 cm⁻¹.", "The lowest optical vibration's kinetic energy is 94% Tl, and the highest one's 95% O.", "The structure's symmetry forbids piezoelectricity."]}, "run_times": {"this_property": ["r²SCAN DFPT Γ-point phonons, permittivity and Born charges with their ground state (27 atoms, 54 k-points, further k-points of its own for the field's response): 2.7 min on 16 vCPUs (Intel Xeon)."]}}